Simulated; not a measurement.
{"fragment": "SiBr2I", "formula": "SiBr2I", "face": "C54-TiSi₂(111)", "about": "Part of a network of reactions for the thermal atomic layer deposition of TiSi2 on itself. The slab was cut from the crystal at rev-vdW-DF2's lattice (a = 4.805, b = 8.267, c = 8.541 Å), and is 6.9 Å thick, with its lowest 42% of atoms held and Si outermost. In rev-vdW-DF2 it had the lowest surface energy of 26 endings of 9 low-index faces that aren't polar, each in its smallest cell, at chemical potentials midway between those of the film's equilibria with its two neighbouring solids. In rev-vdW-DF2's tests of this slab with Cl, CO and an adatom, a finer k-mesh than the energies' moved an energy of adsorption by up to 0.01 eV (1.1%), a wider cell (where the site was the same) by 0.006 eV (0.5%), and more held layers by 0.04 eV (3.5%), where the percentages are of those energies' mean size. The film is taken to be this form of the crystal, though it may grow in another, or be amorphous.", "method": "Plane-wave PAW DFT. rev-vdW-DF2 made the structures and vibrations, from starts that learned potentials proposed, and r²SCAN+rVV10, optB88-vdW and RPBE are single points on those structures. optB88-vdW is close kin to rev-vdW-DF2, so their agreement shows little, and RPBE has no dispersion, so it binds large fragments too weakly. A star marks what is adsorbed. Each fragment is alone in its cell on a clean face, where a film that grows is crowded and rough. Energies are electronic, with no zero-point energy unless they say so. The slab is Ti24Si48, with its lowest 30 atoms held, in a cell of 1.36 nm² by 22.5 Å, with a dipole correction. Its k-mesh is 2×2 shifted for structures and 3×3 for energies, which are extrapolated from a Gaussian smearing of 0.2 eV. Each energy had a search for lower electronic states. rev-vdW-DF2's also tested for a magnet, and the other methods have spin only where it found one. Free molecules and solids were relaxed in rev-vdW-DF2 too, in cells and meshes of their own, and each method has one cutoff for them and the slab. Atoms count as bonded within 1.22 times the sum of their covalent radii plus 0.1 Å, and hollows of different stacking aren't told apart. Wavenumbers are with the slab held still, so by the reduced mass the stretch of a bond to one of its atoms is too low, by up to about half where that atom is much the lighter.", "search": "The learned potential PET-MAD relaxed 112 starts, which were made by docking it at random sites. It then tried 64 changes to the lowest. Another learned potential relaxed 144 more starts. DFT relaxed 5 of the proposed structures.", "known_errors": ["Against 9 binding energies of H, O and small molecules on Ru, Rh and Ir, derived from measurements, the mean absolute error was 0.33 eV (29% of the mean size) in rev-vdW-DF2, 0.49 (43%) in r²SCAN+rVV10, 0.33 (29%) in optB88-vdW and 0.29 (25%) in RPBE. In rev-vdW-DF2, all of them were too strong. RPBE's error is mostly that of NH₃ and two alkanes, which it binds too weakly or not at all. In rev-vdW-DF2, 7 differences between them of over 0.2 eV (0.61 on average) were 25% off, and 100% had the right sign. So rev-vdW-DF2 missed our pass mark (0.2 eV and 25%, with differences under 50% off and 85% right in sign). Trends between faces are barely tested. No measured case had a halogen, a precursor or a large ligand, or was on Mo or a compound.", "A random 75 early fragments were searched again, about three times as hard and from another seed. In rev-vdW-DF2 that found a state over 0.1 eV lower (3% of a mean formation energy) in 6 of them, by at most 0.8 eV. The larger ones among them had had about 50 to 65 starts on PET-MAD, where later ones have 112."], "first_starts_that_became_something_else_on_PET-MAD": {"SiBr2* + I*": 12, "SiBrI* + Br*": 5, "SiBr* + Br* + I*": 4}, "formation_energy_eV": {"reaction": "2 HBr(g) + SiH4(g) + HI(g) → SiBr2I* + 3.5 H2(g)", "rev-vdW-DF2": -3.41, "r²SCAN+rVV10": -3.39, "optB88-vdW": -3.48, "RPBE": -2.15, "range": "1.33 eV, 43% of their mean size (0.09 eV without RPBE)", "signs": "agree"}, "in_rev-vdW-DF2": {"bonded": "Si to 1 Si and 1 Ti; I to 1 Si", "bonds_to_the_slab_Å": {"Si2–Ti(s)": [2.57], "Si2–Si(s)": [2.8], "I4–Si(s)": [2.99]}, "own_bonds_Å": {"Br1–Si2": 2.3, "Si2–Br3": 2.3, "Si2–I4": 2.64}, "bader_charge_e": -0.5, "bader_charges_e": {"Br1": -0.63, "Si2": 1.13, "Br3": -0.63, "I4": -0.37}, "work_function_eV": {"clean": 4.68, "with_it": 5.17}, "d_band_centre_of_the_bonded_atoms_when_clean_eV": 1.13, "largest_move_of_a_slab_atom_Å": 0.13, "wavenumbers_cm-1": "16 21 30 61 66 73 91 96 139 261 352 364", "poses_and_their_eV_above_it_on_the_structures_mesh": [["Si to 1 Si and 1 Ti; I to 1 Si", 0.0], ["Si to 1 Si and 1 Ti", 0.02]], "structure_Å": "Br1 0.00 0.00 2.63; Si2 -0.26 2.03 1.59; Br3 -2.00 2.97 2.77; I4 1.71 3.37 2.72; Ti(s) -0.43 2.34 -0.96; Si(s) -2.08 0.63 -0.02; Si(s) 0.86 4.43 0.05"}, "run_times": ["a search for a fragment's poses with the learned potential PET-MAD (76 atoms): 306 s on 16 vCPUs (AMD EPYC).", "relaxations with a learned potential, and not DFT (76 atoms): 12 s on one shared H100.", "rev-vdW-DF2 relaxation of a slab, 6 runs (72 to 76 atoms): 25 to 160 s each on 16 vCPUs (AMD EPYC, Intel Xeon).", "rev-vdW-DF2 single point on a slab, with a search for lower electronic states, 4 runs (72 to 76 atoms): 15 to 276 s each on 16 vCPUs (AMD EPYC, Intel Xeon).", "r²SCAN+rVV10 single point on a slab, with a search for lower electronic states, 2 runs (72 to 76 atoms): 68 to 163 s each on 16 vCPUs (AMD EPYC, Intel Xeon).", "optB88-vdW single point on a slab, with a search for lower electronic states, 2 runs (72 to 76 atoms): 23 to 80 s each on 16 vCPUs (AMD EPYC, Intel Xeon).", "RPBE single point on a slab, with a search for lower electronic states, 2 runs (72 to 76 atoms): 31 to 70 s each on 16 vCPUs (AMD EPYC, Intel Xeon).", "rev-vdW-DF2 force constants of an adsorbate by finite differences in the DFT code (76 atoms): 585 s on 16 vCPUs (Intel Xeon)."]}